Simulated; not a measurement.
{"formula": "CuInS2", "space_group": "I-42d", "property": "surface energy and band edges", "of": {"face": "(0 0 1)", "terminations": ["2 S, with CuIn at 1.39 Å beneath it as cut", "CuIn, with 2 S at 1.39 Å beneath it as cut"]}, "method": {"name": "r²SCAN on a slab", "program": "dft"}, "notes": ["The cut breaks 6.6 Cu–S (2.31 Å) and 6.6 In–S (2.49 Å) bonds per nm², for the two new faces together.", "The slab's two sides differ, so its energy and stress are their means, and any pair of numbers is in the order of the terminations.", "The slab is bare and stoichiometric. A learned potential (PET-OMat) chose its cut.", "The remaining notes are on the crystal's structure and ground state.", "r²SCAN puts Cu's and Ag's filled d levels too high, so such a compound's gap is typically 0.6 to 1.1 eV too narrow, and can close."], "caution": "Some of these results are doubtful; see the notes after them.", "values": {"mean_surface_energy_J_per_m2": null, "ionisation_energy_eV": null, "electron_affinity_eV": null}, "structure": {"cell": {"a": 5.522, "c": 11.131}, "sites": [["Cu", "4a", 0, 0, 0], ["In", "4b", 0, 0, 0.5], ["S", "8d", 0.2217, 0.25, 0.125]], "relaxed_in": "r²SCAN", "starting_structure": "a measured one from the Crystallography Open Database", "slab": {"atoms": 64, "thickness_A": 22.3, "surface_cell": {"a": 5.52, "b": 11.04, "gamma": 90.0}}}, "ground_state": {"method": "r²SCAN", "program": "dft", "energy_above_hull_meV_per_atom": 0, "magnetic_order": "none"}, "notes_on_the_results": {"notes": ["As cut, the slab has an electric field inside, from a polar cut or from charge that passes between its sides, and it wasn't relaxed. Another termination of this face needn't have one. Such a field tilts a slab's levels, and makes its energy depend on its thickness. So its figures are unreliable, and none is given as a value."], "on_the_method": {"known_error": "None applies, since it gives no value."}}, "run_times": {"this_property": ["The learned potential PET-OMat, first guess at the structure, which DFT may not use (8 atoms): 9 s on 4 vCPUs (AMD EPYC).", "The learned potential PET-OMat, screening and relaxations of candidate slabs, 3 runs (at most 128 atoms): from 40 s (1 face) to 4.7 min (13 faces) on 16 vCPUs, summing to 6.8 min.", "r²SCAN relaxation in a fixed cell, 6 runs (cell with vacuum): from 25 s (24 atoms, 16 k-points, 5 steps) to 1.8 min (64 atoms, 9 k-points, 6 steps) on 16 vCPUs, summing to 5.1 min.", "r²SCAN single point, 15 runs: from 17 s (16 atoms, 126 k-points) to 4.3 min (64 atoms, 49 k-points, cell with vacuum) on 16 vCPUs, summing to 16 min.", "r²SCAN single point, 5 runs: from 17 s (8 atoms, 225 k-points) to 33 s (16 atoms, 112 k-points) on 4 vCPUs (AMD EPYC), summing to 2.1 min.", "r²SCAN single point with band energies, 3 runs (cell with vacuum): from 56 s (40 atoms, 25 k-points, bands at 20 k-points) to 3.0 min (64 atoms, 16 k-points, bands at 20 k-points) on 16 vCPUs (AMD EPYC), summing to 6.0 min.", "r²SCAN single point with band energies, 2 runs (8 atoms, bands at 1 k-point): 8 s (5×5×5 k-mesh) and 8 s (147 k-points) on 4 vCPUs (AMD EPYC).", "HSE06 single point (8 atoms, 5×5×5 k-mesh): 19 s on 16 vCPUs (AMD EPYC).", "HSE06 single point, 3 runs (9 k-points, cell with vacuum): from 3.8 min (24 atoms) to 39 min (48 atoms) on 16 vCPUs (AMD EPYC), summing to 50 min.", "Together these used 23 vCPU-hours.", "These runs were for 4 cuts of its faces together."]}}